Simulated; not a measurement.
{"material": "amorphous SiO₂/largely crystalline HfO₂ with an oxide layer of P, at 3.6×10¹⁴ cations/cm²", "family": "thinner and thicker dipole layers between amorphous silica and largely crystalline hafnia", "design": {"dopant": "P", "codopant": null, "share": 50, "cations": 4}, "added_cations_1e14_per_cm2": {"P": 3.63}, "method": "Learned potentials made this structure. NEP89 quenched the two films, and PET-MAD relaxed them, and then, with every mass set to 25 u, melted the middle of the stack at 5000 K, held it at 3200 K for 4.5 ps, cooled it to 1400 K in 9 ps and then to 100 K, and relaxed it. r²SCAN at 500 eV (PAW, Γ point, dipole correction) then relaxed it for up to 12 steps, towards 0.12 eV/Å. Atoms tagged 0 stayed where the potentials put them, and those tagged 2 moved as one body. The undoped stacks' and crystalline oxides' values were calculated beforehand in the DFT code, with the same PAW files. A threshold shift is the vacuum step of a blank, which is the same stack with a layer of HfO₂, less this stack's. In trials with P alone, at eight cations a cell, no chain of bonds joined the silica to the hafnia in 3 of 16 cells. The shift of such a cell is that of two separate faces with the oxide between them, and not of a bonded gate stack. The blank's layer has as many cations as this one. What HSE06 adds to the blank is taken from a blank with eight. No cell was tested for whether bonds still join the silica to the hafnia.", "check_against_measurements": "At this dose the method failed its check. With La, Al and Y, mean shifts from the blank were 0.165 V off, where predicting no shift gives 0.166, though the three came out in the measured order. From the stack with no layer, which wasn't the check's zero, they were 0.05 V off. The measured values were interpolated or scaled from other doses, and the other elements and quantities are unchecked at this one. No measured shift was compared for P.", "limits": "There is no silicon channel, gate metal or fixed charge, and the layer was put at the interface by hand. The potentials have no explicit long-range electrostatics. PET-MAD's energies favour large dipoles more than r²SCAN's do, so it probably exaggerates differences between layers. The slab's free faces can set its gap. The melt's height is fixed by an assumed volume for each oxide, which the added thickness mostly repeats.", "note": "This is one small glass. Its step scatters from glass to glass by 0.6 to 1.2 V, depending on the layer, so only the mean of many is a prediction. A state's shares are as the DFT code divides it among the atoms, and another division would give other shares.", "zero_of_the_shifts": "The blank only adds HfO₂ to HfO₂, which should shift nothing, yet its vacuum step lies 0.21 ± 0.05 V from that of the stack with no layer, for an unknown cause. So the zero of these shifts is unsure by about that much, and those from the blank were mostly more negative than the measured ones.", "threshold_shift_of_all_cells_V": {"mean": -0.43, "standard_error": 0.091, "cells": 123, "mean_from_the_stack_with_no_layer": -0.207}, "r2SCAN": {"vacuum_step_hafnia_less_silica_eV": -2.184, "slab_gap_eV": 3.422, "highest_filled_state_shares": {"O": 0.94, "Si": 0.01, "Hf": 0.01, "P": 0.04}, "lowest_empty_state_shares": {"O": 0.36, "Si": 0.0, "Hf": 0.64, "P": 0.0}, "threshold_shift_V": 0.756, "largest_force_left_eV_per_angstrom": 0.058, "dopants": {"P": {"effective_coordination_number": 3.89, "oxygen_bond_angstrom": 1.541, "share_of_its_oxygens_on_Si": 0.12, "share_of_its_oxygens_on_Hf": 0.75}}, "Si_O_Si_bridges": 45, "oxygens_on_one_Si": 6, "O_O_bonds": 0}, "structure_from_the_learned_potentials": {"cell_angstrom": [10.5, 10.5, 28.0], "elements": "O O O O O Si Si O O O O O O O Si O O Si O O O Si Si Si Si O O Si O O O Si O Si O O O O O O O Si O O O Si O Si O O Si Si O O Si O Si O O Si Si O O O Si O Si O O Si O Si O O O O Hf Hf O Hf Hf O O O O O O O O Hf O O Hf Hf O Hf O Hf Hf O O O Hf O Hf Hf O Hf O Hf O O O O Hf O Hf Hf O Hf O Hf O Hf O O O O O O O O O O O O O O O Hf Hf Hf O O P P O O O P O O P O O O O O", "tags": "00010000110000011110000101110100111110010010011010111110110100111001111021121221221111122221212221111121122211212212122211121112221211222121211211111111111111", "positions_angstrom": [[8.595, 2.858, 5.023], [7.49, 2.323, 7.333], [4.572, 2.184, 7.618], [3.993, 6.281, 11.86], [8.938, 7.068, 8.274], [7.246, 3.088, 5.924], [4.482, 1.883, 6.028], [7.182, 4.684, 6.207], [7.324, 3.777, 11.599], [4.801, 0.14, 9.267], [0.291, 10.341, 7.688], [3.583, 8.041, 5.571], [9.866, 8.601, 5.981], [5.073, 6.066, 6.135], [10.054, 2.414, 5.625], [9.904, 4.73, 11.405], [1.922, 4.847, 11.754], [4.592, 1.75, 9.169], [3.186, 2.048, 9.979], [5.875, 2.416, 5.344], [7.478, 7.368, 6.173], [3.532, 6.531, 6.175], [8.811, 2.454, 8.255], [4.372, 7.809, 11.748], [6.568, 6.095, 6.71], [8.704, 3.697, 9.28], [2.357, 10.112, 10.144], [5.904, 3.014, 11.48], [2.935, 6.519, 7.696], [3.493, 4.873, 9.65], [10.207, 0.818, 5.287], [3.209, 9.513, 6.159], [4.55, 3.84, 11.829], [10.138, 8.626, 11.452], [8.996, 1.284, 12.04], [0.857, 1.506, 11.199], [8.992, 1.133, 9.156], [2.65, 5.409, 5.361], [6.499, 6.269, 8.331], [5.784, 2.512, 9.934], [4.184, 0.282, 5.783], [2.167, 3.931, 5.902], [1.011, 5.691, 9.448], [8.343, 9.506, 7.8], [10.048, 2.59, 7.235], [7.624, 6.97, 9.283], [5.861, 1.829, 12.529], [9.527, 10.202, 8.697], [7.925, 5.951, 10.458], [0.786, 3.398, 5.199], [3.488, 4.904, 11.275], [2.405, 1.012, 10.966], [9.954, 9.287, 9.976], [4.155, 8.264, 10.175], [0.683, 5.66, 11.057], [2.064, 4.099, 7.537], [3.619, 9.518, 9.304], [3.456, 8.594, 12.8], [1.741, 9.798, 5.563], [8.472, 4.456, 10.693], [8.673, 8.107, 7.005], [3.147, 9.31, 7.761], [0.528, 7.254, 11.474], [5.94, 7.829, 12.186], [7.22, 8.65, 11.661], [3.262, 2.797, 5.498], [2.335, 5.307, 8.608], [7.2, 8.369, 10.024], [7.057, 10.096, 12.352], [6.487, 0.666, 13.428], [8.717, 8.191, 12.091], [0.245, 10.005, 6.097], [3.969, 2.68, 22.91], [0.122, 6.149, 19.345], [9.419, 4.963, 15.201], [1.528, 2.679, 22.971], [1.073, 4.254, 18.496], [2.677, 4.428, 22.545], [9.177, 7.928, 20.956], [10.212, 1.099, 18.082], [0.088, 6.178, 21.446], [9.218, 9.683, 22.907], [7.722, 9.262, 18.614], [6.452, 4.093, 17.636], [9.527, 6.979, 16.857], [5.342, 9.928, 19.347], [0.491, 10.268, 16.607], [9.217, 2.683, 22.909], [6.776, 2.68, 22.964], [2.676, 0.928, 22.544], [6.457, 0.931, 21.146], [2.822, 5.533, 18.399], [7.923, 4.43, 22.538], [6.677, 2.409, 16.226], [1.527, 9.677, 22.969], [0.09, 2.68, 21.44], [9.18, 0.936, 20.953], [3.398, 10.178, 13.971], [7.848, 4.491, 19.043], [3.041, 0.863, 12.432], [0.744, 2.568, 16.945], [3.861, 3.525, 16.87], [2.676, 7.927, 22.546], [8.371, 1.32, 17.374], [9.544, 7.845, 18.758], [5.338, 6.181, 21.436], [6.453, 4.431, 21.147], [7.924, 7.929, 22.538], [4.678, 7.771, 17.494], [3.828, 1.177, 18.851], [3.929, 0.931, 20.959], [0.25, 9.876, 12.39], [6.777, 6.181, 22.962], [3.97, 9.683, 22.916], [6.137, 7.935, 18.837], [3.928, 7.934, 20.96], [3.035, 6.929, 16.96], [7.926, 0.931, 22.536], [1.205, 0.929, 21.155], [0.092, 9.678, 21.44], [2.738, 2.871, 18.967], [4.447, 4.316, 18.721], [0.087, 2.658, 19.347], [5.339, 2.68, 21.438], [1.458, 8.159, 17.733], [5.416, 6.008, 19.368], [7.757, 2.594, 19.477], [1.203, 4.431, 21.159], [1.529, 6.178, 22.977], [3.972, 6.181, 22.913], [5.668, 1.183, 17.414], [6.777, 9.681, 22.964], [2.574, 10.411, 17.924], [10.304, 9.798, 19.194], [9.174, 4.436, 20.954], [3.925, 4.434, 20.956], [9.218, 6.18, 22.918], [5.227, 2.537, 19.416], [1.205, 7.924, 21.158], [1.471, 2.408, 15.092], [5.338, 9.681, 21.441], [7.056, 0.77, 18.936], [2.696, 1.026, 15.33], [6.454, 7.931, 21.148], [9.89, 5.528, 16.472], [4.08, 4.154, 15.475], [2.895, 3.756, 14.579], [7.288, 1.379, 14.67], [0.964, 5.392, 16.691], [1.75, 9.49, 16.979], [5.434, 3.595, 15.016], [9.417, 4.557, 17.705], [10.383, 0.954, 12.324], [2.589, 8.916, 15.785], [0.405, 1.531, 13.674], [5.269, 10.421, 14.226], [7.813, 6.679, 18.906], [4.002, 5.688, 15.65]]}, "structure_after_r2SCAN": {"cell_angstrom": [10.5, 10.5, 28.0], "elements": "O O O O O Si Si O O O O O O O Si O O Si O O O Si Si Si Si O O Si O O O Si O Si O O O O O O O Si O O O Si O Si O O Si Si O O Si O Si O O Si Si O O O Si O Si O O Si O Si O O O O Hf Hf O Hf Hf O O O O O O O O Hf O O Hf Hf O Hf O Hf Hf O O O Hf O Hf Hf O Hf O Hf O O O O Hf O Hf Hf O Hf O Hf O Hf O O O O O O O O O O O O O O O Hf Hf Hf O O P P O O O P O O P O O O O O", "tags": "00010000110000011110000101110100111110010010011010111110110100111001111021121221221111122221212221111121122211212212122211121112221211222121211211111111111111", "positions_angstrom": [[8.595, 2.858, 5.023], [7.49, 2.323, 7.333], [4.572, 2.184, 7.618], [4.197, 6.23, 11.804], [8.938, 7.068, 8.274], [7.246, 3.088, 5.924], [4.482, 1.883, 6.028], [7.182, 4.684, 6.207], [7.385, 3.752, 11.598], [4.877, 0.105, 9.234], [0.291, 10.341, 7.688], [3.583, 8.041, 5.571], [9.866, 8.601, 5.981], [5.073, 6.066, 6.135], [10.054, 2.414, 5.625], [9.965, 4.726, 11.411], [2.008, 4.912, 11.774], [4.667, 1.716, 9.146], [3.276, 2.007, 9.976], [5.875, 2.416, 5.344], [7.478, 7.368, 6.173], [3.532, 6.531, 6.175], [8.811, 2.454, 8.255], [4.468, 7.778, 11.654], [6.568, 6.095, 6.71], [8.745, 3.704, 9.276], [2.468, 10.055, 10.183], [5.971, 2.992, 11.423], [2.935, 6.519, 7.696], [3.502, 4.857, 9.629], [10.207, 0.818, 5.287], [3.209, 9.513, 6.159], [4.606, 3.791, 11.756], [10.173, 8.612, 11.434], [9.133, 1.395, 12.08], [0.962, 1.465, 11.175], [8.994, 1.133, 9.162], [2.65, 5.409, 5.361], [6.499, 6.269, 8.331], [5.877, 2.485, 9.88], [4.184, 0.282, 5.783], [2.167, 3.931, 5.902], [1.025, 5.694, 9.46], [8.343, 9.506, 7.8], [10.048, 2.59, 7.235], [7.645, 6.921, 9.266], [5.903, 1.784, 12.454], [9.527, 10.202, 8.697], [7.962, 5.928, 10.457], [0.786, 3.398, 5.199], [3.563, 4.893, 11.244], [2.509, 0.974, 10.961], [9.967, 9.284, 9.97], [4.255, 8.2, 10.081], [0.736, 5.669, 11.07], [2.064, 4.099, 7.537], [3.694, 9.486, 9.272], [3.484, 8.555, 12.652], [1.741, 9.798, 5.563], [8.533, 4.441, 10.699], [8.673, 8.107, 7.005], [3.147, 9.31, 7.761], [0.586, 7.261, 11.474], [6.003, 7.921, 12.171], [7.3, 8.637, 11.559], [3.262, 2.797, 5.498], [2.335, 5.307, 8.608], [7.23, 8.329, 9.958], [7.239, 10.17, 12.017], [6.689, 0.614, 13.2], [8.759, 8.14, 12.071], [0.245, 10.005, 6.097], [4.275, 2.536, 22.564], [0.396, 5.986, 18.998], [9.678, 4.85, 14.824], [1.834, 2.535, 22.625], [1.403, 4.102, 18.118], [2.983, 4.285, 22.199], [9.483, 7.784, 20.61], [10.544, 0.972, 17.774], [0.395, 6.034, 21.1], [9.524, 9.54, 22.561], [8.049, 9.107, 18.259], [6.75, 4.014, 17.391], [9.829, 6.828, 16.508], [5.664, 9.79, 18.995], [0.792, 10.127, 16.31], [9.523, 2.539, 22.563], [7.082, 2.537, 22.618], [2.982, 0.784, 22.198], [6.763, 0.787, 20.8], [3.134, 5.393, 18.035], [8.229, 4.286, 22.192], [7.091, 2.339, 15.964], [1.834, 9.533, 22.623], [0.396, 2.536, 21.094], [9.486, 0.793, 20.607], [3.676, 10.088, 13.859], [8.237, 4.359, 18.724], [3.142, 0.866, 12.44], [1.083, 2.466, 16.65], [4.203, 3.432, 16.532], [2.982, 7.783, 22.2], [8.716, 1.192, 17.049], [9.852, 7.701, 18.395], [5.645, 6.037, 21.09], [6.759, 4.287, 20.801], [8.23, 7.786, 22.192], [4.964, 7.631, 17.165], [4.145, 1.045, 18.487], [4.235, 0.787, 20.613], [0.268, 9.86, 12.37], [7.083, 6.037, 22.616], [4.276, 9.539, 22.57], [6.449, 7.787, 18.479], [4.234, 7.791, 20.613], [3.33, 6.794, 16.61], [8.232, 0.787, 22.19], [1.511, 0.786, 20.809], [0.398, 9.534, 21.094], [3.058, 2.724, 18.598], [4.786, 4.191, 18.387], [0.39, 2.55, 19.016], [5.645, 2.536, 21.091], [1.693, 7.984, 17.425], [5.685, 5.91, 19.04], [8.071, 2.443, 19.115], [1.509, 4.287, 20.813], [1.836, 6.034, 22.631], [4.278, 6.037, 22.567], [6.017, 1.093, 17.071], [7.084, 9.537, 22.618], [2.824, 10.218, 17.724], [10.614, 9.667, 18.871], [9.48, 4.293, 20.608], [4.232, 4.291, 20.61], [9.524, 6.036, 22.572], [5.535, 2.391, 19.083], [1.511, 7.781, 20.812], [1.891, 2.332, 14.84], [5.644, 9.538, 21.095], [7.367, 0.621, 18.594], [3.074, 0.948, 15.257], [6.761, 7.788, 20.801], [10.185, 5.385, 16.092], [4.475, 4.066, 15.146], [3.323, 3.631, 14.233], [7.55, 1.277, 14.414], [1.261, 5.238, 16.296], [2.017, 9.335, 16.735], [5.861, 3.563, 14.749], [9.72, 4.394, 17.311], [10.496, 0.945, 12.312], [2.888, 8.802, 15.549], [0.602, 1.448, 13.656], [5.566, 10.239, 14.011], [8.119, 6.519, 18.569], [4.341, 5.597, 15.318]]}, "run_times": ["melt and quench of 2 cells with the learned potential PET-MAD, 64 runs (158 atoms): 2,179 to 6,415 s each on 4 vCPUs (AMD EPYC, Intel Xeon).", "r²SCAN relaxation, 128 runs (158 atoms): 103 to 735 s each on 16 vCPUs (AMD EPYC, Intel Xeon).", "HSE06 single point, 4 runs (158 atoms): 361 to 470 s each on 16 vCPUs (AMD EPYC)."]}